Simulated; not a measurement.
{"formula": "CaAl11", "space_group": "I4_1/amd", "property": "electric field gradients and quadrupole couplings", "method": {"name": "r²SCAN", "program": "dft", "known_error": "In our tests on 74 crystals, 83 quadrupole couplings of various elements lay typically 10% from the measured ones, and within 25% four times in five, though small ones can be far off."}, "notes": ["The gradients are for atoms at rest. Vzz is the tensor's principal value of largest size. A coupling is the size of eQVzz/h, for the isotope's tabulated quadrupole moment Q (Stone, IAEA, INDC(NDS)-0833, 2021). A site's number counts its element's sites in the structure's order."], "caution": "Some of these results are doubtful; see the notes after them.", "structure": {"origin_choice": 2, "cell": {"a": 10.948, "c": 7.256}, "sites": [["Ca", "4a", 0, 0.75, 0.125], ["Al", "4b", 0, 0.25, 0.375], ["Al", "8d", 0, 0, 0.5], ["Al", "32i", 0.1227, 0.0435, 0.1796]], "relaxed_in": "r²SCAN", "starting_structure": "a calculated one from the Alexandria database"}, "values": {"sites": {"Ca": {"Vzz_1e21_V_per_m2": 0.4, "asymmetry": 0.0, "isotope": "43Ca", "quadrupole_coupling_size_MHz": 0.393, "highest_NQR_line_MHz": 0.084}, "Al1": {"Vzz_1e21_V_per_m2": 0.19, "asymmetry": 0.0, "Vzz_axis": "along c", "isotope": "27Al", "quadrupole_coupling_size_MHz": 0.681, "highest_NQR_line_MHz": 0.204}, "Al2": {"Vzz_1e21_V_per_m2": 0.83, "asymmetry": 0.37, "Vzz_axis": "at 59° to its shortest bond (to Al)", "isotope": "27Al", "quadrupole_coupling_size_MHz": 2.93, "highest_NQR_line_MHz": 0.857}, "Al3": {"Vzz_1e21_V_per_m2": 0.64, "asymmetry": 0.69, "Vzz_axis": "at 66° to its shortest bond (to Al)", "isotope": "27Al", "quadrupole_coupling_size_MHz": 2.26, "highest_NQR_line_MHz": 0.629}}}, "ground_state": {"method": "r²SCAN", "program": "dft", "energy_above_hull_meV_per_atom": 52, "magnetic_order": "none"}, "notes_on_the_results": {"notes": ["At Al3, a coarser mesh of k-points changes the gradient by 9%.", "By Löwdin's projections, Al1's p orbital along the axis of Vzz holds 0.69 electrons, and the two across it 0.63 each on average; Al2's p orbital along the axis of Vzz holds 0.73 electrons, and the two across it 0.71 each on average; Al3's p orbital along the axis of Vzz holds 0.69 electrons, and the two across it 0.71 each on average. These counts move charge from anions to cations, so they compare only between sites with like neighbours, and to about 0.03 electron. In our tests an imbalance of under 0.2 electron followed the gradient poorly.", "At Ca, a coarser mesh of k-points may change the gradient by up to a quarter, or by 0.04 × 10²¹ V/m² where it is small."]}, "run_times": {"this_property": ["r²SCAN single point with electric field gradients, 2 runs (24 atoms): 8 s (256 k-points) and 10 s (500 k-points) on 16 vCPUs (Intel Xeon).", "r²SCAN single point (24 atoms, 256 k-points): 22 s on 16 vCPUs (Intel Xeon).", "Together these used 11 vCPU-minutes."]}}